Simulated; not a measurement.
{"film": "amorphous InGaZnO₄ of low density (5.24 g/cm³)", "defect": "an oxygen vacancy", "method": "Plane-wave PAW DFT in VASP 6.6.1, with the potentials In_d, Ga_d_GW, Zn, O and H, at 450 eV, in a periodic amorphous cell of about 72 metal atoms, made self-consistent at the one k-point (¼, ¼, ¼). Each run begins with a rough one in PBEsol, which in a charged cell gives a BRMIX warning, as it starts from neutral atoms. Every run is a single point at a structure that r²SCAN relaxed in our DFT code, in a cell that a learned potential had quenched. A defect's structure is a minimum from a search about one site. It needn't be the lowest there, nor its charge the stable one. The cell has one defect for about 100 O, and a uniform background cancels any charge. Its O are matched to the perfect film's by the least movement, which also names any vacant site, and a distance from the defect is from the nearest of that site and its H. r²SCAN and LAK are meta-GGAs, and HSE06 is a screened hybrid. A quadrupole coupling, as NMR sees it, is C_Q = eQV_zz/h, where V_zz is the largest principal value in size of the electric field gradient at the nucleus, with the atoms at rest and no spin. η is that tensor's asymmetry, from 0 to 1, and near 1 the sign of C_Q means little. Q is 2.85783 for ²H, −25.58 for ¹⁷O, 772 for ¹¹⁵In, 107 for ⁷¹Ga and 122 for ⁶⁷Zn, in mb (Pyykkö, Mol. Phys. 116, 1328, 2018), the last good to 8%. The cores are frozen, so their polarisation is left out. The atoms described are any H, any hydroxyl's O, the nearest metal to any H on metal and, where electrons are trapped, the nearby metal or pair of metals whose spheres gain most s electrons in r²SCAN. Beside an H, those must also match the metals that hold the electrons in our DFT code. If that leaves no O or no metal, the most changed one is added, which is that within 4 Å whose 1s level the defect moves most, up or down. In, Ga and Zn count as bonded to O within 2.65, 2.35 and 2.5 Å, and to H within 2.45, 2.2 and 2.25, and H to O within 1.3.", "film's_making": "The film is modelled by 8 cubic, periodic and stoichiometric cells of 168 atoms, with no surface and no hydrogen of their own. A learned potential cooled each from a melt, at 10 K/ps from 1,900 to 700 K, in a swollen box that it then released, which left it less dense, with wider voids. r²SCAN relaxed the cells to zero pressure, though a cube keeps a shear stress of about 1 GPa, and aged them: it put a vacancy (neutral, and +2) or a proton at each O, or a hydride beside each metal atom, relaxed, undid that and relaxed again, and kept any form that was over 0.04 eV lower with no O–O or metal–metal bond. A wider search can still find lower ones. A sputtered or ALD film isn't made so, and its structure may differ.", "known_errors": "Against PySCF's r²SCAN with all electrons in 11 small molecules, the gradients at In, Ga and Zn were on average 10 to 12% too small with the usual potentials, and 2 to 4% with semicore ones, which free the next s and p shells. With either they were about 4% too small at O, and 3% too large at H. In four cells of amorphous InGaZnO₄, semicore potentials raised In's by 10%, Ga's by 9% and Zn's by 4%. No value here is corrected for that. In five defects' cells with the usual potentials, a cutoff of 600 eV or four k-points moved an element's in r²SCAN by under 1% on average. No larger cell was tried, and no second code has repeated a film.", "lab_check": "Against seven measured couplings of Zn, Ga and O in crystalline oxides and hydroxides, r²SCAN's median miss was 20%, which misses our bar of 15%, LAK's 20% and HSE06's 18%. r²SCAN's were 20 to 26% too small at three Ga, 43% at the one Zn, and up to 17% too large at three O. With semicore potentials, which we tried afterwards, its median miss was 18%. We found none at In or H, or in a film.", "series": "Quadrupole couplings: oxygen vacancies in amorphous InGaZnO₄ of low density (5.24 g/cm³)", "cell": {"name": "cell 2, site 117", "atoms_with_no_defect": "In24 Ga24 Zn24 O96", "side_Å": 13.11, "film's_density_g/cm³": 5.24}, "charge": "+2", "metals_about_the_vacant_site_in_the_perfect_film": "In2Zn2", "atoms_within_4_Å_of_the_defect_or_described_below,_by_their_numbers_in_this_cell,_xyz_in_Å": "the vacant site: 0.00 0.00 0.00; In 4: -0.36 -1.37 1.48; Zn 54: -1.02 -0.76 -1.75; Zn 65: 2.03 -0.65 -0.86; O 104: -1.17 -2.00 -0.35; O 156: 1.77 -1.44 0.80; O 74: 1.18 0.01 -2.44; O 72: -1.78 0.95 2.14; O 128: -1.32 0.97 -2.50; O 147: 0.56 -0.47 3.11; Ga 27: 0.36 1.66 -2.93; O 106: -0.93 3.28 0.57; O 116: 1.83 2.85 0.73; O 135: 0.25 -3.45 1.50; Ga 47: 2.30 -1.12 2.81; O 85: -2.06 -1.96 2.56; Ga 40: -2.47 2.59 1.42; O 134: 3.90 0.11 -0.73", "about_this_form": ["The film doesn't go back once this defect is undone, so its changes include a lasting rearrangement."], "nuclei": [{"nucleus": "¹⁷O of atom 74", "is": "the most changed O within 4 Å", "neighbours_(and_how_many_O_each_metal_has)": "Ga at 1.91 Å (4 O), Zn at 1.92 Å (4 O), Ga at 1.94 Å (4 O), Zn at 2.43 Å (4 O)", "from_the_defect_Å": 2.71, "in_the_perfect_film": "Ga at 1.87 Å (4 O), Ga at 1.89 Å (4 O), Zn at 1.96 Å (4 O)", "moved_from_there_Å": 0.24, "in_the_perfect_film_in_r²SCAN": {"C_Q_MHz": 4.56, "η": 0.57}, "C_Q_MHz": {"r²SCAN": 3.88, "LAK": 3.69, "HSE06": 3.99}, "η": {"r²SCAN": 0.06, "LAK": 0.11, "HSE06": 0.06}}, {"nucleus": "⁶⁷Zn of atom 65", "is": "the most changed metal within 4 Å", "neighbours": "O at 1.85, 1.92, 2.02 and 2.19 Å; nearest metal Zn at 2.76 Å", "from_the_defect_Å": 2.3, "in_the_perfect_film": "O at 1.94, 1.96, 2.00 and 2.03 Å; nearest metal Zn at 2.87 Å", "moved_from_there_Å": 0.34, "in_the_perfect_film_in_r²SCAN": {"C_Q_MHz": 38.3, "η": 0.33}, "C_Q_MHz": {"r²SCAN": -31.3, "LAK": -31.5, "HSE06": -33.0}, "η": {"r²SCAN": 0.93, "LAK": 0.95, "HSE06": 0.88}}], "other_atoms_within_4_Å": {"columns": "the atom (and its neighbours), its distance from the defect in Å, C_Q in MHz in the perfect film in r²SCAN, the same here in r²SCAN, LAK and HSE06, and η here in r²SCAN", "rows": ["In 4 (5 O, was 6 O) 2.05 -158 313 307 332 0.61", "Zn 54 (4 O) 2.16 53.7 38.6 38.9 39.9 0.67", "O 104 (In2Zn, was In3Zn) 2.35 1.80 3.62 3.38 3.75 0.68", "O 156 (In2GaZn) 2.41 2.53 3.55 3.46 3.59 0.66", "O 72 (InGaZn, was In2GaZn) 2.94 -2.80 2.43 -2.21 2.61 0.98", "O 128 (Ga2Zn) 2.99 4.02 3.99 3.79 4.13 0.54", "O 147 (In2Ga, was InGaZn) 3.19 -2.91 4.34 4.00 4.61 0.47", "Ga 27 (4 O) 3.39 25.4 25.2 25.3 25.9 0.03", "O 106 (InGa2) 3.46 4.87 6.16 5.81 6.32 0.14", "O 116 (InGaZn) 3.47 4.40 4.24 3.92 4.39 0.47", "O 135 (In4) 3.77 -2.27 1.50 1.45 1.61 0.87", "Ga 47 (5 O) 3.79 -17.3 -15.2 -15.3 -15.9 0.50", "O 85 (In2Zn2) 3.83 2.16 -2.02 -1.86 -2.14 0.94", "Ga 40 (4 O) 3.85 18.2 22.6 22.9 23.3 0.63", "O 134 (Ga2Zn2) 3.97 -3.02 -2.71 -2.53 -2.86 0.97"]}, "run_times": ["r²SCAN ground state, with core levels and field gradients, in VASP, 2 runs (167 to 168 atoms): 783 to 1,088 s each on 16 vCPUs (AMD EPYC).", "LAK ground state, with core levels and field gradients, in VASP (167 atoms): 986 s on 16 vCPUs (Intel Xeon).", "HSE06 ground state, with core levels and field gradients, in VASP (167 atoms): 2,589 s on 16 vCPUs (AMD EPYC)."]}